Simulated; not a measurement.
{"formula": "RbEuGeS4", "space_group": "P2_1", "property": "relaxed structure and formation energy", "method": {"name": "r²SCAN+rVV10", "program": "dft"}, "notes": ["A learned potential took the relaxation's first steps, and DFT finished it. No distortion of lower symmetry was looked for, except any that an order of spins or orbitals brings, so the crystal may be unstable against one.", "The hull is built from a list of measured and predicted phases of these elements, in the same method. Most of those were relaxed by a learned potential and then loosely by DFT, which in a few left the potential's cell as it was.", "A label such as S1 counts that element's sites, in the structure's order.", "Our list of phases has no other structure of this formula, so none was compared.", "The relaxed crystal is itself among the listed phases, one from the Materials Project.", "r²SCAN can make the volume of a compound of divalent Eu 5% too small. It also binds trivalent Eu too weakly, by about 0.6 eV for each Eu atom beyond its usual error, in our test against measurement."], "caution": "Some of these results are doubtful; see the notes after them.", "values": {"formation_energy_eV_per_atom": -1.327, "energy_above_hull_meV_per_atom": 15, "cohesive_energy_eV_per_atom": 4.13, "band_gap_eV": 0.0, "states_at_fermi_level_per_eV_per_atom": 0.3, "unenhanced_sommerfeld_coefficient_mJ_per_K2_per_mol_of_atoms": 0.71, "density_g_per_cm3": 3.89, "volume_Å3_per_atom": 26.7, "magnetic_order": "ferromagnetic", "kind_of_order_is_decided_in_this_method": false, "net_moment_μB_per_formula_unit": 6.0, "dimensions_of_bonding": 3, "is_polar": true, "nearest_neighbours_Å": {"Ge–S": 2.19, "Eu–S": 2.85, "Rb–S": 3.31}, "neighbours": {"Rb": "8 S at 3.31 to 3.62 Å [1 more S at 4.26 Å]", "Eu": "7 S at 2.85 to 2.97 Å", "Ge": "4 S (1 at 2.19, 2 at 2.21 and 1 at 2.22 Å) [GeS₄ tetrahedron, angles 102 to 115°]", "S1": "1 Ge at 2.21 Å, 2 Eu at 2.85 and 2.95 Å and 1 Rb at 3.31 Å", "S2": "1 Ge at 2.19 Å, 1 Eu at 2.86 Å and 3 Rb (1 at 3.38, 1 at 3.43 and 1 at 3.62 Å)", "S3 and S4": "1 Ge at 2.21 to 2.22 Å, 2 Eu at 2.86 to 2.97 Å and 2 Rb at 3.40 to 3.61 Å"}, "shortest_distances_of_other_pairs_Å": {"Eu–Ge": 3.46, "Rb–Ge": 3.87}, "lowest_mixture_of_other_formulas": [{"formula": "Rb2Ge2S5", "space_group": "C2/c", "share_of_atoms": 0.643, "formation_energy_eV_per_atom": -0.922, "structure_is_from": "the Materials Project"}, {"formula": "Eu3S4", "space_group": "I-43d", "share_of_atoms": 0.333, "formation_energy_eV_per_atom": -2.247, "structure_is_from": "the Materials Project"}, {"formula": "S", "share_of_atoms": 0.024}], "energy_above_that_mixture_meV_per_atom": 15}, "measured": ["Measured on RbEuGeS4 (monoclinic): density 3.943 g/cm³ (X-ray diffraction).", "Measured on RbEuGeS4 (monoclinic): density 3.943 g/cm³ (calculated from X-ray cell)."], "structure": {"cell": {"a": 6.6, "b": 6.714, "c": 8.886, "beta": 108.33}, "sites": [["Rb", "2a", 0.2349, 0, 0.4366], ["Eu", "2a", 0.2644, 0.0312, 0.9444], ["Ge", "2a", 0.2858, 0.4859, 0.1773], ["S", "2a", 0.0732, 0.4299, 0.9332], ["S", "2a", 0.0922, 0.4854, 0.3369], ["S", "2a", 0.4694, 0.748, 0.7797], ["S", "2a", 0.4821, 0.7583, 0.2024]], "relaxed_in": "r²SCAN+rVV10", "before_relaxation": {"source": "a calculated one from the Materials Project", "space_group": "P2_1", "cell": {"a": 6.801, "b": 6.645, "c": 9.295, "beta": 108.53}, "sites": [["Rb", "2a", 0.2321, 0, 0.4361], ["Eu", "2a", 0.266, 0.0161, 0.9475], ["Ge", "2a", 0.2798, 0.4857, 0.173], ["S", "2a", 0.0752, 0.434, 0.9362], ["S", "2a", 0.091, 0.4954, 0.3258], ["S", "2a", 0.4813, 0.7415, 0.7826], ["S", "2a", 0.4913, 0.7512, 0.203]]}}, "notes_on_the_results": {"notes": ["The states at the Fermi level are averaged over about 0.1 eV. Its bands overlap so little that this average may be what gives it most of them, so they and the Sommerfeld coefficient are only rough.", "Through its 7 S, Eu shares edges with 2 Eu and 3 Ge, and corners with 2 Eu and 1 Ge. Through its 4 S, Ge shares edges with 3 Eu, and a corner with 1 Eu. That count leaves out Rb.", "The formation energy is relative to bcc Rb, distorted bcc Eu (antiferromagnetic in r²SCAN+rVV10), diamond Ge and orthorhombic S₈.", "Its Eu has a moment of about 6 μB, which marks it as trivalent, or nearly so. The real trivalent ion has no moment in its ground state, since its orbital moment, which is left out here, cancels its spin. r²SCAN+rVV10 also puts its one empty majority-spin 4f level at or just above the Fermi level, which closes any real gap or makes it far too narrow.", "The magnetic order is undecided, since the lowest states are too close to rank with confidence.", "It has no gap, as the valence and conduction bands overlap, by at least 0.03 eV. r²SCAN puts europium's filled 4f states too high, which often closes a gap, and then makes its magnetic order unreliable. In that functional the crystal's electrons nearly fill whole bands, so the real one may well be a semiconductor.", "r²SCAN+rVV10 can choose the wrong magnetic order in a metal."], "on_the_method": {"known_error": "On compounds with a large volume per atom in our tests, it missed measured formation enthalpies by 0.06 eV per atom and volumes by 1.7% on average. Its competing phases and elements may have used any of our builds. Put on one zero, their energies agreed within 0.13 meV per atom in nine of ten, but about one magnetic run in fifty ended in another state."}}, "run_times": {"relaxation_and_ground_state": ["r²SCAN+rVV10 single point (14 atoms, 24 k-points, spin-polarised): 48 s on 4 vCPUs (Intel Xeon).", "r²SCAN+rVV10 single point, 16 runs (spin-polarised): from 12 s (14 atoms, 96 k-points, light settings) to 1.8 min (14 atoms, 252 k-points) on 16 vCPUs, summing to 12 min.", "r²SCAN+rVV10 relaxation (14 atoms, 96 k-points, spin-polarised, 6 steps): 1.8 min on 16 vCPUs (Intel Xeon).", "r²SCAN+rVV10 single point with band energies, 3 runs (14 atoms, 240 k-points, spin-polarised): from 52 s (bands at 49 k-points) to 88 s (bands at 192 k-points) on 16 vCPUs, summing to 3.4 min.", "Together these used 4.5 vCPU-hours."]}}